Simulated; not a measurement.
{"formula": "TiRhPt2", "space_group": "P4/mmm", "property": "optical response and colour of a metal", "method": {"name": "r²SCAN", "program": "dft", "known_error": "In our tests on 21 metals, its reflectance near 633 nm missed the measured one by 4 percentage points in the median, but by 19 to 28 in copper, TiN and AuAl₂, and in an earlier test by 38 in VN."}, "notes": ["The spectrum is that of independent particles, without local fields or spin–orbit coupling. The free electrons' damping isn't calculated, but taken as 0.1 eV. The transitions between bands are smeared by 0.1 eV, and their lifetimes, which would smooth peaks and dips, are left out.", "A reflectance is a flat surface's at normal incidence, and the colour is that of its mirror reflection in daylight. They and ε are means over polarisations. The film is free-standing and has that mean ε, and the sunlight is AM1.5G. The sphere is far smaller than the wavelength, and a value for a range is a mean over photon energy.", "The lowest plasmon is taken as the first energy at which ε₁ rises through zero with an ε₂ under 2, or under 5 if that zero is sharp."], "values": {"unscreened_plasma_energy_of_free_electrons_eV": 4.59, "least_unscreened_plasma_energy_over_polarisations_eV": 4.47, "polarisation_of_plasmon_and_onset": "none, as they are those of the mean ε", "lowest_plasmon_eV": null, "interband_onset_eV": null, "reflectance_percent": {"450 nm": 72, "550 nm": 63, "633 nm": 64, "650 nm": 64}, "permittivity_at_633_nm": {"ε1": 13, "ε2": 46}, "interband_ε2": {"0.5 eV": 10, "0.75 eV": 29, "1 eV": 36, "1.25 eV": 36, "1.5 eV": 34, "2 eV": 46, "3 eV": 28, "5 eV": 6.4}, "colour_CIELAB": {"L*": 84, "a*": 2, "b*": -5, "C*": 6}, "sunlight_absorbed_by_an_opaque_piece_percent": 38, "daylight_through_a_10_nm_film_percent": 8, "width_of_hyperbolic_range_eV": 0.0, "absorption_of_a_small_sphere_in_water_um2_per_um3": {"400 to 700 nm": 6.2, "700 to 1350 nm": 2.5}, "mean_interband_ε2_from_800_to_2500_nm": 31}, "structure": {"cell": {"a": 3.857, "c": 3.932}, "sites": [["Ti", "1a", 0, 0, 0], ["Rh", "1c", 0.5, 0.5, 0], ["Pt", "2e", 0, 0.5, 0.5]], "relaxed_in": "r²SCAN", "starting_structure": "a calculated one from the Alexandria database"}, "ground_state": {"method": "r²SCAN", "program": "dft", "energy_above_hull_meV_per_atom": 0, "magnetic_order": "none"}, "notes_on_the_results": {"notes": ["The free electrons' plasma energy is 4.59 eV (4.5 across c and 4.8 along c). The mean ε₁ first rises through zero at 0.58 eV, but with an ε₂ of 27 that is too damped to count as a plasmon. The mean ε has no plasmon up to 24 eV.", "Up to 8 eV, the mean ε₂ of the transitions between bands has a local peak of 48 at 2.6 eV. It is already over 1 at 0.3 eV, the lowest energy that is looked at, so no onset is given.", "At 633 nm, by axis, ε is 21 + 50i across c and −0.98 + 38i along c.", "The absorption of a small sphere of it in water has no strong, clear peak between 0.5 and 5 eV, but rises to 75 μm² per μm³ by 5 eV. The sphere's plasmon needs ε₁ near −3.5 and a small ε₂.", "From 1.83 eV to 2.00 eV, ε₁ is negative for one polarisation and positive for another, and that is the widest of several such stretches. But to count as hyperbolic it has to be larger in size than ε₂ in both, and no such range is 0.05 eV wide. Within that stretch it comes nearest at 1.92 eV, where ε is 23 + 50i across c and −1.4 + 40i along c."]}, "run_times": {"this_property": ["r²SCAN single point with independent-particle optics (4 atoms, 1,008 k-points, 39 empty bands): 15 min on 4 vCPUs (AMD EPYC)."]}}